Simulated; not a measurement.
{"formula": "KSbTe2S6", "space_group": "R3", "property": "Mössbauer parameters", "of": {"nucleus": "121Sb"}, "method": {"name": "r²SCAN+rVV10", "program": "dft", "known_error": "In our tests its isomer shifts missed 16 measured ones by 0.5 mm/s on average, and its quadrupole couplings missed 83 measured ones of various elements, three of them Sb's, by 10% in the median."}, "notes": ["The parameters are for atoms at rest. Velocities are for the γ ray of 37.13 keV. The coupling is eQVzz, for the ground level's tabulated quadrupole moment Q of −543 mb (Stone, IAEA, INDC(NDS)-0833, 2021).", "The isomer shift is against InSb, from the density at the nucleus by a straight line that is fitted to the measured shifts of 16 sites. In our tests that line put InSb itself at +0.47 mm/s, and not at zero. How well it ranks similar crystals hasn't been tested.", "Spin–orbit coupling is left out, which can move the gradients at and beside Sb and Te. In our tests it moved some heavy elements' by next to nothing, and Bi's in Bi₂Se₃ by over half.", "The remaining notes are on the crystal's structure and ground state.", "The gap in r²SCAN+rVV10 is typically 20 to 30% too narrow, by our tests.", "With spin–orbit coupling a gap in r²SCAN+rVV10 is usually too narrow, so it needn't be nearer the real one than the gap without."], "values": {"sites": {"Sb": {"isomer_shift_mm_per_s": -7.24, "quadrupole_coupling_mm_per_s": 4.78, "Vzz_1e21_V_per_m2": -10.9, "asymmetry": 0, "Vzz_axis": "along c"}}}, "structure": {"cell": {"a": 6.855, "c": 21.112}, "sites": [["K", "3a", 0, 0, 0], ["Sb", "3a", 0, 0, 0.4704], ["Te", "3a", 0, 0, 0.26], ["Te", "3a", 0, 0, 0.7893], ["S", "9b", 0.0043, 0.4313, 0.0604], ["S", "9b", 0.0287, 0.691, 0.8835]], "relaxed_in": "r²SCAN+rVV10", "starting_structure": "a calculated one from the Alexandria database"}, "ground_state": {"method": "r²SCAN+rVV10", "program": "dft", "energy_above_hull_meV_per_atom": 59, "magnetic_order": "none"}, "notes_on_the_results": {"notes": ["By Löwdin's projections, Sb's valence shell holds 1.89 s and 2.28 p electrons, of which the p orbital along the axis of Vzz holds 0.81 electrons, and the two across it 0.74 each on average. These counts move charge from anions to cations, so they compare only between sites with like neighbours, and to about 0.03 electron. In our tests an imbalance of under 0.2 electron followed the gradient poorly. In a few test crystals an s electron was worth about −19 mm/s of shift, and a p electron +1."]}, "run_times": {"this_property": ["r²SCAN+rVV10 single point with electric field gradients (10 atoms, 196 k-points): 8 s on 16 vCPUs (AMD EPYC).", "r²SCAN+rVV10 single point (10 atoms, 196 k-points): 8 s on 16 vCPUs (AMD EPYC).", "Together these used 4.3 vCPU-minutes."]}}